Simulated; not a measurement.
{"formula": "ScZrCu2Sn2", "space_group": "P3m1", "property": "relaxed structure and formation energy", "method": {"name": "r²SCAN", "program": "dft", "known_error": "On alloys and other crystals with few anions or none in our tests, it missed measured formation enthalpies by 0.05 eV per atom and volumes by 1.5% on average. Its competing phases and elements may have used any of our builds. Put on one zero, their energies agreed within 0.13 meV per atom in nine of ten, but about one magnetic run in fifty ended in another state."}, "notes": ["A learned potential took the relaxation's first steps, and DFT finished it. No distortion of lower symmetry was looked for, except any that an order of spins or orbitals brings, so the crystal may be unstable against one.", "The values with spin–orbit coupling rest on a further run, with no atom moved. All the others leave it out.", "The hull is built from a list of measured and predicted phases of these elements, in the same method. Most of those were relaxed by a learned potential and then loosely by DFT, which in a few left the potential's cell as it was.", "In our tests the cohesive energies of 22 transition metals missed by 0.4 eV per atom on average, and a compound carries its elements' errors in proportion.", "The states at the Fermi level are averaged over about 0.1 eV.", "A label such as Cu1 counts that element's sites, in the structure's order.", "Our list of phases has no other structure of this formula, so none was compared.", "r²SCAN puts grey tin, the reference for Sn, about 0.1 eV per atom too far below white tin, the metal (against the real difference in Mehl et al., arXiv:2010.07168). So a metal's formation energy can be about 0.1 eV too high for each Sn atom, as our fit to measured intermetallics also finds, with a wide scatter. That changes its energy above the hull only where elemental Sn is a competing phase."], "values": {"formation_energy_eV_per_atom": -0.5, "energy_above_hull_meV_per_atom": 20, "cohesive_energy_eV_per_atom": 4.5, "band_gap_eV": 0.0, "states_at_fermi_level_per_eV_per_atom": 0.43, "unenhanced_sommerfeld_coefficient_mJ_per_K2_per_mol_of_atoms": 1.02, "density_g_per_cm3": 7.33, "volume_Å3_per_atom": 18.92, "magnetic_order": "none", "formation_energy_with_spin_orbit_eV_per_atom": -0.5, "band_gap_with_spin_orbit_eV": 0.0, "states_at_fermi_level_with_spin_orbit_per_eV_per_atom": 0.43, "dimensions_of_bonding": 3, "is_polar": true, "nearest_neighbours_Å": {"Cu–Sn": 2.61, "Zr–Cu": 2.79, "Sc–Cu": 2.81}, "neighbours": {"Sc": "6 Cu (3 at 2.81 and 3 at 3.39 Å), 6 Sn (3 at 3.00 and 3 at 3.08 Å) and 2 Zr at 3.35 and 3.36 Å", "Zr": "6 Cu (3 at 2.79 and 3 at 3.36 Å), 6 Sn (3 at 3.03 and 3 at 3.11 Å) and 2 Sc at 3.35 and 3.36 Å", "Cu1": "4 Sn (3 at 2.61 and 1 at 2.75 Å), 3 Sc at 2.81 Å and 3 Zr at 3.36 Å", "Cu2": "4 Sn (3 at 2.63 and 1 at 2.76 Å), 3 Zr at 2.79 Å and 3 Sc at 3.39 Å", "Sn1": "4 Cu (3 at 2.63 and 1 at 2.75 Å), 3 Sc at 3.00 Å and 3 Zr at 3.11 Å", "Sn2": "4 Cu (3 at 2.61 and 1 at 2.76 Å), 3 Zr at 3.03 Å and 3 Sc at 3.08 Å"}, "lowest_mixture_of_other_formulas": [{"formula": "ScCuSn", "space_group": "F-43m", "share_of_atoms": 0.5, "formation_energy_eV_per_atom": -0.607, "structure_is_by_analogy": true}, {"formula": "ZrCuSn", "space_group": "Pnma", "share_of_atoms": 0.5, "formation_energy_eV_per_atom": -0.432, "structure_is_from": "the Materials Project"}], "energy_above_that_mixture_meV_per_atom": 20}, "structure": {"cell": {"a": 4.418, "c": 6.715}, "sites": [["Sc", "1a", 0, 0, 0], ["Zr", "1a", 0, 0, 0.4991], ["Cu", "1b", "1/3", "2/3", 0.1739], ["Cu", "1c", "2/3", "1/3", 0.6671], ["Sn", "1b", "1/3", "2/3", 0.764], ["Sn", "1c", "2/3", "1/3", 0.2563]], "relaxed_in": "r²SCAN", "before_relaxation": {"source": "a calculated one from the Open Quantum Materials Database", "space_group": "P3m1", "cell": {"a": 4.467, "c": 6.64}, "sites": [["Sc", "1a", 0, 0, 0], ["Zr", "1a", 0, 0, 0.4994], ["Cu", "1b", "1/3", "2/3", 0.1885], ["Cu", "1c", "2/3", "1/3", 0.6767], ["Sn", "1b", "1/3", "2/3", 0.765], ["Sn", "1c", "2/3", "1/3", 0.2573]]}}, "notes_on_the_results": {"notes": ["The formation energy is relative to hcp Sc (ferromagnetic in r²SCAN, unlike the real metal; the moments lower that metal by about 40 meV per Sc atom), ω-Zr (lower in r²SCAN than its usual form), fcc Cu and grey Sn.", "No lower state came from starting with parallel or opposed spins."]}, "run_times": {"relaxation_and_ground_state": ["The learned potential PET-MAD, first guess at the structure, which DFT may not use (6 atoms): 19 s on 4 vCPUs (AMD EPYC).", "r²SCAN single point, 8 runs: from 9 s (6 atoms, 384 k-points, light settings) to 25 s (12 atoms, 192 k-points, spin-polarised, light settings) on 4 vCPUs (AMD EPYC), summing to 2.1 min.", "r²SCAN single point, 2 runs (12 atoms, spin-polarised, light settings): 21 s (192 k-points) and 25 s (256 k-points) on 16 vCPUs (AMD EPYC).", "r²SCAN relaxation (6 atoms, 450 k-points, 5 steps): 21 s on 4 vCPUs (AMD EPYC).", "r²SCAN single point with band energies (6 atoms, 450 k-points, bands at 254 k-points): 34 s on 4 vCPUs (AMD EPYC).", "r²SCAN single point with density of states (6 atoms, 240 k-points, 1,920-point k-mesh for the density of states): 19 s on 4 vCPUs (AMD EPYC).", "r²SCAN+SOC single point with density of states (6 atoms, 240 k-points, 1,920-point k-mesh for the density of states): 21 s on 16 vCPUs (AMD EPYC).", "Together these used 33 vCPU-minutes."]}}